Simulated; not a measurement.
{"material": "amorphous Dy₀.₉Al₀.₁O₀.₉₁N₀.₃₉ on GaN", "family": "amorphous insulators on GaN and silicon carbide", "design": {"channel": "GaN", "host": "Dy", "guest": "Al", "share": 0.1, "nitrogen": 0.3}, "what": "one cell of amorphous Dy₀.₉Al₀.₁O₀.₉₁N₀.₃₉", "formula": "Al4Dy39N17O39", "method": "Quenched from the melt with the learned potential PET-MAD, which also gave the vibrations, and relaxed with its cell in r²SCAN (our DFT code). The gap with vibrations is from one snapshot, so its difference from the gap at rest is noisy. A gap is at Γ. It passes over one filled level for every 20 anions, and up to as many empty ones that are spread over fewer than ten atoms. The optical permittivity is from r²SCAN in VASP.", "check_against_measurements": {"summary": "Barriers for holes were compared with 18 photoemission values from three groups, mostly of simple oxides on GaN. A change of insulator within one group's values was 0.63 eV off, against 1.03 eV for predicting no change, but among the metal oxides alone it was hardly better than predicting no change. Barriers for electrons failed the same check (1.6 eV off, no better than no change), and oxynitrides, the interface's own dipole and the other properties are unchecked.", "properties": {"barrier for holes": {"bar": "missed, with an error in a change of 0.63 eV, where 0.5 was allowed and predicting no change gives 1.03", "least_change_taken_as_resolved": "0.65 eV"}}, "failed": {"barrier for electrons": "an error in a change of 1.63 eV, against a bar of 0.50 and 1.60 for predicting no change"}}, "known_limit": "Against 12 measured cases on GaN and SiC, ten of this method's conduction edges were within about 0.8 eV, as often high as low. MgO's was about 3 eV too low, and that of an oxide of Al and Ti 1.5 eV too high. So a change in the barrier for electrons between insulators was no better than predicting none. Where our DFT code holds a lanthanide's 4f shell in the core, it uses pslibrary's PAW files with an added f projector. That projector was set by agreement with VASP, so a repeat in VASP isn't wholly independent.", "caveats": ["The learned potential treated Dy as Y. DFT has Dy with its 4f shell in the core, so the edges leave out any 4f levels.", "By our own rule, a cell is partly crystallised if its cations' strongest Bragg peak is over half a perfect crystal's. Glassy ones have 0.15 to 0.4 of it, and some lie between.", "The hybrid's gaps of these glasses can miss those of real films by about 2 eV either way. Silica's is 9.9 eV against a measured 8.9 (Afanas'ev and Stesmans, 2000), and MgO's barriers on GaN are 2.3 eV for holes and 0.1 for electrons, against a measured 1.2 and 2.8 (Supardan and colleagues, 2019)."], "quench_ps": 13.8, "partly_crystallised": false, "density_g_cm3": 7.935, "optical_permittivity_zz": 4.565, "gap_ev": {"r2scan": 2.308, "hse06": 3.04, "dielectric_dependent_pbe0": 3.529, "dielectric_dependent_pbe0_with_vibrations": 3.322}, "cations": {"Al": {"anions_around": 4.0, "median_bond_angstrom": 1.864}, "Dy": {"anions_around": 5.718, "median_bond_angstrom": 2.307}}, "largest_force_left_ev_angstrom": 0.017, "structure_from_learned_potential": {"lattice_angstrom": [[11.539, 0.0, 0.0], [0.0, 11.539, 0.0], [0.0, 0.0, 11.539]], "sites_fractional": [["O", 0.6016, 0.6885, 0.4633], ["Dy", 0.4909, 0.8105, 0.3598], ["N", 0.7998, 0.0853, 0.1618], ["O", 0.9589, 0.8649, 0.2207], ["Dy", 0.9662, 0.5729, 0.679], ["Dy", 0.242, 0.7552, 0.5612], ["N", 0.6983, 0.8475, 0.1234], ["Dy", 0.4069, 0.319, 0.9473], ["O", 0.5202, 0.8703, 0.7449], ["O", 0.2824, 0.1956, 0.007], ["Dy", 0.6791, 0.2431, 0.1264], ["O", 0.1067, 0.571, 0.8023], ["Dy", 0.0095, 0.0003, 0.0924], ["O", 0.5829, 0.2442, 0.2954], ["N", 0.6014, 0.1249, 0.6598], ["Dy", 0.3809, 0.6467, 0.8504], ["Dy", 0.6732, 0.7785, 0.8204], ["Dy", 0.5285, 0.7679, 0.0877], ["N", 0.3709, 0.1292, 0.5041], ["Dy", 0.4945, 0.541, 0.5419], ["O", 0.8606, 0.1542, 0.7056], ["O", 0.5362, 0.3837, 0.0668], ["Dy", 0.9307, 0.302, 0.9151], ["Al", 0.6997, 0.9954, 0.0588], ["N", 0.6184, 0.9649, 0.4283], ["O", 0.4519, 0.9267, 0.2129], ["O", 0.8438, 0.5544, 0.0556], ["O", 0.6194, 0.5927, 0.1578], ["N", 0.363, 0.8605, 0.4796], ["Dy", 0.8911, 0.9945, 0.8308], ["Dy", 0.2077, 0.0469, 0.3938], ["N", 0.5606, 0.6597, 0.9204], ["Dy", 0.7741, 0.7567, 0.5489], ["N", 0.1851, 0.9575, 0.0025], ["N", 0.7556, 0.6415, 0.7007], ["N", 0.0498, 0.3706, 0.0484], ["Dy", 0.4639, 0.4811, 0.2134], ["O", 0.0543, 0.3393, 0.3151], ["O", 0.8918, 0.0122, 0.4252], ["Dy", 0.8731, 0.7418, 0.0973], ["Dy", 0.4616, 0.2613, 0.6317], ["Dy", 0.179, 0.2647, 0.1671], ["Al", 0.2598, 0.1321, 0.6269], ["N", 0.8618, 0.4045, 0.7141], ["O", 0.5228, 0.2563, 0.8266], ["N", 0.3419, 0.041, 0.744], ["Dy", 0.3499, 0.0203, 0.084], ["O", 0.8194, 0.7416, 0.3575], ["Dy", 0.0127, 0.7476, 0.3652], ["Dy", 0.9714, 0.2734, 0.5967], ["O", 0.8155, 0.9115, 0.6553], ["O", 0.0846, 0.4426, 0.5777], ["O", 0.7856, 0.5107, 0.4814], ["O", 0.3157, 0.4656, 0.8749], ["O", 0.9716, 0.7295, 0.5596], ["O", 0.1868, 0.6381, 0.4038], ["O", 0.832, 0.2332, 0.4767], ["Dy", 0.7089, 0.2758, 0.7542], ["Dy", 0.7029, 0.5987, 0.3285], ["O", 0.343, 0.4163, 0.5226], ["O", 0.4377, 0.9035, 0.9505], ["O", 0.2418, 0.6741, 0.0069], ["Al", 0.7438, 0.4939, 0.6352], ["O", 0.5574, 0.4768, 0.3722], ["O", 0.0323, 0.631, 0.2059], ["Dy", 0.7763, 0.9277, 0.293], ["O", 0.4177, 0.6762, 0.2293], ["Dy", 0.6726, 0.5114, 0.9938], ["Dy", 0.171, 0.0941, 0.8677], ["O", 0.123, 0.8806, 0.4517], ["Dy", 0.2402, 0.4494, 0.6878], ["O", 0.3569, 0.605, 0.662], ["O", 0.7989, 0.3519, 0.2511], ["Dy", 0.9509, 0.4569, 0.1854], ["Dy", 0.5466, 0.0622, 0.8466], ["N", 0.6108, 0.4006, 0.619], ["Dy", 0.4765, 0.9772, 0.5855], ["N", 0.1141, 0.123, 0.5581], ["Dy", 0.2327, 0.6509, 0.2055], ["O", 0.5724, 0.0975, 0.0444], ["O", 0.0694, 0.943, 0.7596], ["O", 0.2776, 0.7906, 0.7729], ["O", 0.0798, 0.1093, 0.242], ["N", 0.2648, 0.4578, 0.2058], ["Dy", 0.9172, 0.1813, 0.3086], ["Dy", 0.1205, 0.8101, 0.8973], ["Dy", 0.0079, 0.9543, 0.5798], ["Dy", 0.1581, 0.5086, 0.9735], ["O", 0.2727, 0.2648, 0.7148], ["Al", 0.3736, 0.9011, 0.8086], ["Dy", 0.4827, 0.096, 0.3334], ["O", 0.7084, 0.9736, 0.9013], ["N", 0.9396, 0.8444, 0.9572], ["O", 0.3142, 0.1304, 0.2459], ["Dy", 0.6891, 0.3423, 0.4202], ["Dy", 0.7496, 0.0638, 0.5541], ["O", 0.7455, 0.3182, 0.9505], ["Dy", 0.1906, 0.4453, 0.4047], ["N", 0.9921, 0.1263, 0.932]]}, "structure_after_r2scan": {"lattice_angstrom": [[11.5, 0.177, -0.33], [0.177, 11.695, 0.115], [-0.33, 0.115, 11.384]], "sites_fractional": [["O", 0.6003, 0.6872, 0.4619], ["Dy", 0.4884, 0.815, 0.3593], ["N", 0.796, 0.0806, 0.1602], ["O", 0.9578, 0.862, 0.2289], ["Dy", 0.972, 0.5668, 0.6742], ["Dy", 0.2518, 0.7591, 0.5584], ["N", 0.6994, 0.846, 0.1164], ["Dy", 0.4098, 0.305, 0.9419], ["O", 0.5196, 0.8705, 0.7425], ["O", 0.2771, 0.1957, 0.0035], ["Dy", 0.6765, 0.2417, 0.1243], ["O", 0.1174, 0.5627, 0.7988], ["Dy", 0.0092, 0.995, 0.098], ["O", 0.5881, 0.2371, 0.2978], ["N", 0.6021, 0.1269, 0.6536], ["Dy", 0.3751, 0.6443, 0.8522], ["Dy", 0.6718, 0.7728, 0.825], ["Dy", 0.5289, 0.7678, 0.0863], ["N", 0.3669, 0.1326, 0.5035], ["Dy", 0.4978, 0.5437, 0.5405], ["O", 0.8625, 0.1551, 0.7034], ["O", 0.5309, 0.3825, 0.0674], ["Dy", 0.9271, 0.3048, 0.9142], ["Al", 0.6952, 0.9955, 0.055], ["N", 0.6194, 0.9584, 0.4345], ["O", 0.4681, 0.9334, 0.2107], ["O", 0.8334, 0.5609, 0.0604], ["O", 0.6119, 0.5917, 0.1582], ["N", 0.3575, 0.8759, 0.4684], ["Dy", 0.8862, 0.9947, 0.8325], ["Dy", 0.2149, 0.0369, 0.3996], ["N", 0.5586, 0.6596, 0.9179], ["Dy", 0.7713, 0.7655, 0.5536], ["N", 0.1838, 0.9554, 0.0113], ["N", 0.7498, 0.6406, 0.6996], ["N", 0.0472, 0.3741, 0.0466], ["Dy", 0.4593, 0.4886, 0.207], ["O", 0.0603, 0.3331, 0.3117], ["O", 0.8885, 0.0144, 0.4231], ["Dy", 0.8748, 0.7418, 0.1011], ["Dy", 0.4598, 0.2687, 0.6185], ["Dy", 0.1719, 0.2529, 0.1663], ["Al", 0.2633, 0.1363, 0.6311], ["N", 0.8695, 0.4019, 0.72], ["O", 0.5249, 0.259, 0.8158], ["N", 0.3447, 0.0437, 0.7508], ["Dy", 0.3563, 0.0219, 0.0781], ["O", 0.8143, 0.7444, 0.362], ["Dy", 0.0104, 0.743, 0.3756], ["Dy", 0.9746, 0.273, 0.6003], ["O", 0.8203, 0.9172, 0.655], ["O", 0.0847, 0.444, 0.5722], ["O", 0.7917, 0.5052, 0.483], ["O", 0.3244, 0.4619, 0.8803], ["O", 0.967, 0.7277, 0.566], ["O", 0.1937, 0.6411, 0.4096], ["O", 0.8377, 0.2322, 0.4751], ["Dy", 0.7094, 0.274, 0.7518], ["Dy", 0.7025, 0.6021, 0.3329], ["O", 0.3473, 0.422, 0.5199], ["O", 0.4357, 0.8945, 0.9522], ["O", 0.2366, 0.671, 0.0072], ["Al", 0.7484, 0.4932, 0.6375], ["O", 0.5562, 0.4794, 0.3702], ["O", 0.024, 0.6248, 0.2196], ["Dy", 0.7739, 0.9263, 0.293], ["O", 0.413, 0.6837, 0.2282], ["Dy", 0.6657, 0.5089, 0.9979], ["Dy", 0.1613, 0.0891, 0.8706], ["O", 0.1198, 0.8771, 0.4624], ["Dy", 0.2452, 0.4537, 0.6868], ["O", 0.3613, 0.6054, 0.662], ["O", 0.799, 0.3458, 0.2451], ["Dy", 0.9486, 0.4546, 0.1838], ["Dy", 0.5429, 0.0668, 0.8362], ["N", 0.6172, 0.4008, 0.6146], ["Dy", 0.4807, 0.9814, 0.5826], ["N", 0.1144, 0.1206, 0.5634], ["Dy", 0.2264, 0.6576, 0.2064], ["O", 0.5636, 0.1017, 0.0349], ["O", 0.0659, 0.9483, 0.7693], ["O", 0.2768, 0.7945, 0.7676], ["O", 0.079, 0.1046, 0.245], ["N", 0.2584, 0.4698, 0.2012], ["Dy", 0.9176, 0.1761, 0.3095], ["Dy", 0.1222, 0.812, 0.9018], ["Dy", 0.0096, 0.9587, 0.5825], ["Dy", 0.1696, 0.4998, 0.9809], ["O", 0.2816, 0.2711, 0.7086], ["Al", 0.377, 0.8989, 0.805], ["Dy", 0.4842, 0.0959, 0.3322], ["O", 0.7068, 0.9764, 0.8989], ["N", 0.9432, 0.8433, 0.962], ["O", 0.3125, 0.1211, 0.2433], ["Dy", 0.6932, 0.3449, 0.4155], ["Dy", 0.7509, 0.0683, 0.5521], ["O", 0.7437, 0.3208, 0.9527], ["Dy", 0.1896, 0.4486, 0.3992], ["N", 0.9887, 0.1264, 0.9393]]}, "run_times": ["r²SCAN and HSE06 on the channel's crystal in our DFT code (4 atoms): 11 s on 16 vCPUs (Intel Xeon).", "melt, quench and vibrations of the glass with PET-MAD, 6 runs (99 atoms): 1,153 to 1,555 s each on 4 vCPUs (AMD EPYC).", "r²SCAN relaxation of the glass in our DFT code, 6 runs (99 atoms): 160 to 822 s each on 16 vCPUs (Intel Xeon).", "levels of the glass in our DFT code, once with HSE06 and twice with dielectric-dependent PBE0, 6 runs (99 atoms): 350 to 639 s each on 16 vCPUs (Intel Xeon).", "melt and quench of the insulator on the channel with PET-MAD, 10 runs (284 atoms): 993 to 1,616 s each on 16 vCPUs (AMD EPYC, Intel Xeon).", "r²SCAN relaxation of the stack in our DFT code, 10 runs (374 atoms): 540 to 2,486 s each on 16 vCPUs (Intel Xeon)."]}